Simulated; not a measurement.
{"formula": "Ca4Ti4O11", "space_group": "P1", "property": "band gap and magnetic moments under pressure", "method": {"name": "r²SCAN+U (U = 1.4 eV on Ti), from cells of slightly less and more volume with the shape and atoms relaxed, at 0 K", "program": "dft", "known_error": "In our tests of r²SCAN on nine mostly stiff crystals without moments, the gap's dE/d ln V was on average 1.0 eV from the measured one and its dE/dP 7 meV per GPa, though a soft crystal's error per GPa can be many times that, and those tests say nothing of a magnet's slopes."}, "notes": ["The remaining notes are on the crystal's structure and ground state.", "r²SCAN+U can choose the wrong magnetic order, or give one to a crystal that really has none.", "A U can give moments to a compound with one d electron that really has none, as it does the metal SrVO₃, and VO₂, whose ions really pair."], "caution": "Some of these results are doubtful; see the notes after them.", "values": {"gap_slope_with_pressure_meV_per_GPa": null, "gap_slope_with_log_volume_eV": null, "least_direct_gap_slope_with_log_volume_eV": null, "log_moment_slope_with_log_volume": 0.35, "hydrostatic_bulk_modulus_GPa": 154}, "structure": {"cell": {"a": 5.393, "b": 5.496, "c": 7.633, "alpha": 90.22, "beta": 89.75, "gamma": 89.49}, "sites": [["Ca", "1a", 0, 0, 0], ["Ca", "1a", 0.0031, 0.0813, 0.4979], ["Ca", "1a", 0.5035, 0.5955, 0.5013], ["Ca", "1a", 0.5254, 0.4969, 0.0164], ["Ti", "1a", 0.0113, 0.5401, 0.2525], ["Ti", "1a", 0.5027, 0.0454, 0.2566], ["Ti", "1a", 0.5133, 0.0267, 0.7624], ["Ti", "1a", 1.0036, 0.5455, 0.7553], ["O", "1a", 0.0938, 0.5572, 1.0036], ["O", "1a", 0.2087, 0.8582, 0.7125], ["O", "1a", 0.2222, 0.8359, 0.2923], ["O", "1a", 0.3064, 0.3403, 0.2975], ["O", "1a", 0.4209, 0.0756, 1.006], ["O", "1a", 0.5762, 0.0324, 0.5051], ["O", "1a", 0.6939, 0.7461, 0.7983], ["O", "1a", 0.7229, 0.7589, 0.2169], ["O", "1a", 0.7782, 0.2506, 0.7956], ["O", "1a", 0.8033, 0.2558, 0.2133], ["O", "1a", 0.9403, 0.5215, 0.5028]], "relaxed_in": "r²SCAN+U (U = 1.4 eV on Ti)", "starting_structure": "a calculated one from the Open Quantum Materials Database"}, "ground_state": {"method": "r²SCAN+U", "program": "dft", "energy_above_hull_meV_per_atom": 72, "band_gap_eV": 0.21, "magnetic_order": "antiferromagnetic"}, "notes_on_the_results": {"notes": ["With 1% less and more volume (steps of 0.01 in ln V), and the shape and atoms relaxed, in the same magnetic order, the pressure changes by +1.58 and −1.50 GPa, which is a bulk modulus of 154 GPa. Each 1% of volume changes a by 0.35%, b by 0.39% and c by 0.26%, and the angles too.", "The r²SCAN+U gap changes by +17 meV when squeezed and by −5 meV when stretched. Those make no single slope. The squeezed side alone gives a dE/d ln V of −1.75 eV and the stretched side −0.50, and neither counts as a result.", "The least direct gap changes by −9 meV when squeezed and by +25 meV when stretched. Those make no single slope. The squeezed side alone gives a dE/d ln V of 0.87 eV and the stretched side 2.45, and neither counts as a result.", "The integral of the spin density's size, which is 0.10 μB per atom, changes by −0.35% when squeezed and by +0.35% when stretched, so d ln m/d ln V is 0.35."]}, "run_times": {"this_property": ["r²SCAN+U relaxation in a fixed cell, 11 runs (38 atoms, 96 k-points, spin-polarised): from 5.0 min (4 steps) to 14 min (8 steps) on 16 vCPUs (AMD EPYC), summing to 1.7 h.", "r²SCAN+U single point with band energies, 3 runs (38 atoms, 96 k-points, spin-polarised): from 4.2 min to 4.3 min (both of those: bands at 154 k-points) on 16 vCPUs (AMD EPYC), summing to 13 min.", "Together these used 31 vCPU-hours."]}}